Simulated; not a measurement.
{"formula": "CrMnRhGa", "space_group": "F-43m", "property": "optical response and colour of a metal", "method": {"name": "r²SCAN", "program": "dft", "known_error": "In our tests on 21 metals, its reflectance near 633 nm missed the measured one by 4 percentage points in the median, but by 19 to 28 in copper, TiN and AuAl₂, and in an earlier test by 38 in VN."}, "notes": ["The spectrum is that of independent particles, without local fields or spin–orbit coupling. The free electrons' damping isn't calculated, but taken as 0.1 eV. The transitions between bands are smeared by 0.1 eV, and their lifetimes, which would smooth peaks and dips, are left out.", "A reflectance is a flat surface's at normal incidence, and the colour is that of its mirror reflection in daylight. They and ε are means over polarisations. The film is free-standing and has that mean ε, and the sunlight is AM1.5G. The sphere is far smaller than the wavelength, and a value for a range is a mean over photon energy. The dip is the lowest clear local minimum from 390 to 750 nm, and its place is only rough.", "These are the figures of the magnetic order that is given, and can change much with that order. The plasma energy and colour can be far off if the moments are false.", "The lowest plasmon is taken as the first energy at which ε₁ rises through zero with an ε₂ under 2, or under 5 if that zero is sharp. The strongest peak of energy loss can lie far higher. Over 8 eV ε₁ often grazes zero, so the plasmon can be many eV wide, and another zero could have counted. Its energy hasn't been tested against measurement.", "The remaining notes are on the crystal's structure and ground state.", "r²SCAN can give a metal moments that are too large, or that the real one lacks, and can choose the wrong order."], "values": {"unscreened_plasma_energy_of_free_electrons_eV": 4.18, "lowest_plasmon_eV": 15.06, "interband_onset_eV": null, "reflectance_percent": {"450 nm": 39, "550 nm": 47, "633 nm": 51, "650 nm": 51}, "permittivity_at_633_nm": {"ε1": 4.9, "ε2": 21}, "dip_in_reflectance": {"wavelength_nm": 460, "reflectance_percent": 39}, "interband_ε2": {"0.5 eV": 25, "0.75 eV": 16, "1 eV": 14, "1.25 eV": 16, "1.5 eV": 18, "2 eV": 20, "3 eV": 17, "5 eV": 8.7}, "colour_CIELAB": {"L*": 74, "a*": 2, "b*": 8, "C*": 8}, "sunlight_absorbed_by_an_opaque_piece_percent": 50, "daylight_through_a_10_nm_film_percent": 27, "absorption_of_a_small_sphere_in_water_um2_per_um3": {"400 to 700 nm": 12, "700 to 1350 nm": 5.8}, "mean_interband_ε2_from_800_to_2500_nm": 17}, "structure": {"cell": {"a": 6.044}, "sites": [["Cr", "4a", 0, 0, 0], ["Mn", "4c", 0.25, 0.25, 0.25], ["Rh", "4b", 0.5, 0.5, 0.5], ["Ga", "4d", 0.75, 0.75, 0.75]], "relaxed_in": "r²SCAN", "starting_structure": "a calculated one from the Alexandria database"}, "ground_state": {"method": "r²SCAN", "program": "dft", "energy_above_hull_meV_per_atom": 0, "magnetic_order": "ferrimagnetic"}, "notes_on_the_results": {"notes": ["The mean ε₁ first rises through zero at 0.96 eV, but with an ε₂ of 16 that is too damped to count as a plasmon. The lowest zero that is sharp, or has little loss, is the plasmon at 15.06 eV.", "Up to 8 eV, the mean ε₂ of the transitions between bands has local peaks of 22 at 1.9 eV, 23 at 3.6 eV and 7.3 at 6.5 eV. It is already over 1 at 0.3 eV, the lowest energy that is looked at, so no onset is given. A clear window, in which it stays under 1 just above the plasmon, is looked for only where the plasmon lies under 5 eV.", "Between 0.5 and 5 eV, a small sphere of it in water absorbs with its most prominent peak at 2.52 eV, where its cross-section for each volume is 15 μm² per μm³ and ε is 4.3 + 12i. By 5 eV that cross-section has risen further, to 61. The sphere's plasmon needs ε₁ near −3.5 and a small ε₂."]}, "run_times": {"this_property": ["r²SCAN single point with independent-particle optics (4 atoms, 16×16×16 k-mesh, 64 bands, k·p interpolation between the k-points, spin-polarised): 76 s on 4 vCPUs (AMD EPYC)."]}}